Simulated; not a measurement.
{"formula": "AgSn3Se4", "space_group": "I4/mmm", "property": "plasma frequency and Fermi velocity", "method": {"name": "r²SCAN+rVV10", "program": "The DFT code and BoltzTraP2 26.3.1", "known_error": "In our tests on 28 metals, its plasma frequencies missed the measured ones by 13% in the median and were mostly too high, most of all in the magnets Fe and FeSn, at 1.7 and 2.6 times the measured."}, "notes": ["BoltzTraP2 interpolated the bands from 278 irreducible k-points. The sums over the Fermi surface are at 300 K, without spin–orbit coupling. The plasma frequency is Drude's, unscreened. All electrons are taken to have one mean free path λ, which isn't calculated. Correlations that make electrons heavier are left out."], "structure": {"cell": {"a": 5.828, "c": 11.641}, "sites": [["Ag", "2a", 0, 0, 0], ["Sn", "2b", 0, 0, 0.5], ["Sn", "4d", 0, 0.5, 0.25], ["Se", "4c", 0, 0.5, 0], ["Se", "4e", 0, 0, 0.2471]], "relaxed_in": "r²SCAN+rVV10", "starting_structure": "a calculated one from the Alexandria database"}, "values": {"plasma_frequency_eV": 3.58, "rms_fermi_velocity_1e5_m_per_s": 5.7, "resistivity_times_mean_free_path_1e-16_ohm_m2": 23.5, "lowest_plasma_frequency_eV": 3.39, "highest_plasma_frequency_eV": 3.67, "resistivity_times_mean_free_path_along_best_axis_1e-16_ohm_m2": 22.9, "resistivity_times_mean_free_path_along_worst_axis_1e-16_ohm_m2": 24.8}, "ground_state": {"method": "r²SCAN+rVV10", "program": "dft", "energy_above_hull_meV_per_atom": 40, "magnetic_order": "none"}, "notes_on_the_results": {"notes": ["The plasma frequency is 3.67 eV in the ab plane and 3.39 along c, with a root mean square of 3.58. On their own k-mesh, these sums have 0.37 states per eV and atom at the Fermi level.", "The resistivity times λ is 22.9 × 10⁻¹⁶ Ω m² in the ab plane and 24.8 along c, with a harmonic mean of 23.5."]}, "run_times": {"this_property": ["r²SCAN+rVV10 single point with band energies (8 atoms, 245 k-points, bands at 46 k-points): 12 s on 4 vCPUs (AMD EPYC).", "r²SCAN+rVV10 single point with band energies, 4 runs (8 atoms, 245 k-points): from 7 s (bands at 105 k-points) to 17 s (bands at 320 k-points) on 16 vCPUs (AMD EPYC), summing to 50 s.", "BoltzTraP2, band interpolation and Boltzmann transport, 3 runs (8 atoms, 4 bands): from 4 s (46 irreducible k-points) to 6 s (278 irreducible k-points) on 4 vCPUs (AMD EPYC), summing to 15 s.", "Together these used 15 vCPU-minutes."]}}